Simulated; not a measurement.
{"defect": "Ga in place of Si", "place": "2.8 Å into the amorphous Si₃N₄ from interface 2, the N face, (000-1), of GaN under Si₃N₄", "stack": "Si₃N₄ on the polar faces of GaN", "series": ["Ga on the Si site of amorphous Si₃N₄ in a stack of Si₃N₄ on the polar faces of GaN, by its depth at interface 2, the N face, (000-1), of GaN under Si₃N₄"], "model": "The clean cell has 292 atoms and is 11.5 × 11.5 Å in the plane. It repeats 12 Å of GaN and 11 Å of amorphous Si₃N₄, with no vacuum. In the plane the GaN has r²SCAN's lattice constant (a = 3.184 Å). The film is one small network of about 3.0 g/cm³, which stands in for the glass. 10% of its atoms are H, which its band edges and permittivity leave out. Interface 1 has 13 Ga–N bonds to the film. Interface 2 has seven N–Si bonds to the film, with three threefold N atoms left unbonded to it. Both faces' bonding was chosen by counting electrons, to fill every bond and to offset the crystal's polarisation. In r²SCAN the highest filled level, which lies mostly on N in the film, is 0.4 eV over the channel's valence edge. The cell has one twofold N atom, five fourfold N atoms and one fivefold Si atom. The cell is one of 48 networks that were annealed by switching bonds under a model of springs, with 21 H atoms on chosen sorts of site. The learned potential PET-MAD relaxed the lowest, and r²SCAN chose among eight for a low energy, a clean gap, a small field in the channel and a usual density. The cell was aged until 47 anneals and pushes with PET-MAD proposed nothing that r²SCAN put 0.01 eV lower. r²SCAN then relaxed its atoms and its period. A real interface has many local structures, and this is only one.", "method": "Plane-wave PAW DFT in our DFT code, with waves that fade out about a cutoff of 510 eV and end at 561, the one k-point (¼, ¼, ¼) and 0.01 eV of Gaussian smearing. The meta-GGA r²SCAN and the screened hybrid HSE06 each relaxed all the atoms, at a fixed lattice. The learned potential PET-MAD, which knows no charge, relaxed 48 starts near this site and proposed 11 forms. Rough neutral single points, and then the relaxed states' orbitals, suggested which charges could be stable with the Fermi level between about 0.1 and 4.8 eV on HSE06's scale below. No charge past ±4 was tried, nor past ±2 in a cell that differs from the clean one only by an O atom or an added H. r²SCAN relaxed the likeliest forms, and some that were built by rule, with the charge 0 or −1. In each charge that it held, it also relaxed any new form among the lowest two that another learned potential found from those forms and 32 or more distortions. That search had two rounds, whose starts and forms are counted together, repeats included. The second had more and other distortions, and handed up to twice as many forms to r²SCAN. HSE06 relaxed the lowest of them and further starts, with the charge +1, 0 or −1. Each charge's lowest state was then solved again, in every functional, with a free spin and a search for lower electronic states. A charge counts only if it stays at the defect. Its periodic images are removed by this study's own solution of Komsa and Pasquarello's model, with a Gaussian charge and a fitted dipole between layers of calculated permittivity, lined up at the far atoms. As a check, HSE06 relaxed each state again in a cell of twice the area, without that search. A layer's band edges are calculated apart, in the same functional on a k-mesh, and lined up by the potential at its inner atoms. They are the bulk material's, and lack a thin layer's confinement, though a monolayer's are those of the lone sheet. A crystal's have r²SCAN's shift from spin–orbit coupling, which nothing else has, and a glass's lie in the tails of its bands. No energy has vibrations or temperature.", "known_errors": "Against 10 measured levels of dangling bonds at Si and SiC under SiO₂, HSE06 was 0.58 eV off on average (28% of the gap). That failed our check, as it did no better between like cases than predicting no change. On Si its +1/0 levels were on average 0.31 eV too low (28%), and its 0/−1 levels 0.13 eV too high (12%). On SiC those of a C adatom over a second-layer C, which may not be the measured centre, were 2.01 eV too high (62%). On the hollow site, which was tried afterwards, its +1/0 level was 0.43 eV too low (13%), and its 0/−1 level 0.92 eV too high (28%). Against 46 measured levels of main-group defects in bulk crystals, placed in the middle of such stacks' channels, HSE06 gave a value for 43, and was 0.13 eV off on average (7% of the gap). That missed our marks, but beat predicting no change between like cases. Against 24 measured levels of transition metals placed likewise, HSE06 was 0.18 eV off on average (13% of the gap). That passed our check. Against 9 measured levels in insulators, which are less surely assigned, HSE06 gave a value for 7, and was 0.54 eV off on average (8% of the insulator's calculated gap), mostly too low. That missed our marks, but beat predicting no change between like cases. Against 36 measured valence offsets at insulators, HSE06 was 0.73 eV off on average (36% of their size), mostly too low. That missed our marks, but beat predicting no change between like cases. HSE06's isotropic hyperfine couplings were a median of 22% from 9 measured ones. That missed our marks, but beat predicting no change between like cases. This stack's HSE06 barrier for holes from amorphous Si₃N₄ into GaN, at its (0001) face, is 0.10 eV (23%) over the median of 4 laboratories' measurements, which span 1.6 eV. This stack's HSE06 barrier for holes from GaN into amorphous Si₃N₄, at its (000-1) face, is 0.51 eV (11% of the latter layer's calculated gap) under the median of 2 laboratories' measurements. At the nitride's K centre (a dangling bond on Si with three N behind it), HSE06 had the neutral's spin on that Si, as measured, at 6 of 6 sites, and the measured negative U at 2 of 6 sites (with no value at 1). The mean of its two levels was 1.22 eV too low (27% of the gap). This is no independent check. A 4×4 k-mesh moved r²SCAN's formation energies of seven defects by up to 0.03 eV (about 1%) in a stack on Si that is 12 Å wide, and a Si vacancy's by 0.18 eV (about 5%) in one of 11 Å. The search for forms had one round unless the method says two, and it can miss a lower one, above all in a glass. After one round, a harder search put some charge over 0.1 eV lower in r²SCAN in 18 of 70 random defects, by 0.55 eV on average (19% of those formation energies) and up to 1.3. After two, a third round did so in 8 of 50 others, by 0.47 eV on average (23% of those formation energies) and up to 1.0. A state with fewer than two unpaired electrons had our DFT code's light search for lower electronic states, and its standard one lowered none of 180 such states. In 139 defects, VASP's r²SCAN levels on the same structures differed by 0.02 eV on average (0.8% of the first layer's HSE06 gap).", "notes": ["The defect may have further levels in its own layer's wider gap, since a charge whose orbital lies in the bands of GaN can't be kept on it here.", "A level within about 1 eV of an edge of amorphous Si₃N₄ may be that of a carrier which the glass traps by itself, beside the defect.", "In HSE06 the valence band of amorphous Si₃N₄ reaches into the gap of GaN, to 0.37 eV, so a level or a Fermi level under that lies in that band."], "conventions": "Edges, levels and orbitals count from each functional's own valence edge of GaN, where that layer comes nearest to the defect. A formation energy has the Fermi level there, and exchanges atoms with α-Ga and Si. A solid element has its r²SCAN structure, a dense k-mesh, and no spin unless it's Cr, Mn, Fe, Co or Ni. A hybrid's energy for a metal is a doubtful zero, as the program often warned there of an unstable state, and its search lowered Co and Ni by 0.1 to 0.3 eV an atom. Atoms keep their numbers in the clean stack. The near atoms' places count from the defect's centre, with z across the layers. Each is at its periodic image nearest that, so a bond may cross the cell's edge. An IAO charge is an atom's charge in our DFT code's intrinsic atomic orbitals. A distortion includes any shift of whole layers against each other, which so small a cell can exaggerate.", "the_site_in_the_clean_stack_in_HSE06": {"atoms": [{"atom": "Si187", "bonds_angstrom": ["N 1.720", "N 1.729", "N 1.753", "N 1.802"], "bond_angles_degrees": [99.5, 105.9, 110.1, 113.1, 113.7, 114.8], "iao_charge": 1.45}]}, "band_edges_eV": {"HSE06": {"GaN": {"valence": 0.0, "conduction": 3.21}, "amorphous Si₃N₄": {"valence": 0.37, "conduction": 4.81}}, "HISS": {"GaN": {"valence": 0.0, "conduction": 4.06}, "amorphous Si₃N₄": {"valence": 0.29, "conduction": 5.56}}, "TASK": {"GaN": {"valence": 0.0, "conduction": 3.11}, "amorphous Si₃N₄": {"valence": 0.45, "conduction": 4.96}}, "r²SCAN": {"GaN": {"valence": 0.0, "conduction": 2.36}, "amorphous Si₃N₄": {"valence": 0.44, "conduction": 4.0}}, "G₀W₀ from HSE06, in the bulk crystal, on HSE06's scale, with no like correction to the defect's levels": {"known_error": "G₀W₀'s edges aren't shown to be better than the hybrids'. It has no vertex terms or vibrations, its gap of Si is 1.41 eV, or 26% over the 1.12 measured at room temperature, and a start from r²SCAN made seven crystals' gaps 6 to 15% narrower.", "GaN": {"valence": -0.8, "conduction": 3.11}}}, "lowest held charges as the Fermi level rises through the gap of GaN": {"HSE06": ["0", "−1"], "HISS": ["0", "−1"], "TASK": ["0", "−1"], "r²SCAN": ["−1"]}, "charge_transition_levels": [{"charges": "0/−1", "eV": {"HSE06": 0.87, "HISS": 1.14, "TASK": 0.51}, "against GaN": {"in the gap": ["HSE06", "HISS", "TASK"]}, "in_HSE06": {"both_charges_can_be_the_lowest": true, "mass_weighted_distortion_angstrom_root_u": 2.0, "from the edges of GaN, eV": {"over_valence": 0.87, "under_conduction": 2.34}, "from the edges of amorphous Si₃N₄, eV": {"over_valence": 0.51, "under_conduction": 3.93}, "at the fixed atoms of charge 0": {"vertical_level_eV": 1.79, "relaxation_energy_eV": 0.92}, "eV in a cell of twice the area": 0.87}}], "charge_states": [{"charge": "0", "formation_energy_eV": {"HSE06": 3.34, "HISS": 3.45}, "in_HSE06": {"net_spin_moment_mu_B": 1, "atoms": [{"atom": "Ga293", "bonds_angstrom": {"N292": 1.856, "N274": 1.87, "N251": 1.872, "N258": 2.085}, "bond_angles_degrees": [89.9, 104.1, 109.4, 116.1, 116.8, 118.4], "iao_charge": 0.86}, {"atom": "N258", "bonds_angstrom": {"Si232": 1.746, "Si190": 1.754, "Ga293": 2.085}, "bond_angles_degrees": [104.8, 118.1, 124.0], "iao_charge": -0.78, "iao_charge_in_the_clean_stack": -1.09}], "new_bonds_angstrom": {"N251–Ga293": 1.87, "N258–Ga293": 2.09, "N274–Ga293": 1.87, "N292–Ga293": 1.86}, "largest_move_of_a_host_atom_angstrom": {"within 5 Å": 0.22, "beyond": 0.14}, "hirshfeld_spins": {"N258": 0.55, "N250": 0.13}, "hyperfine_couplings_MHz": [{"atom": "N258", "isotope": "N-14", "isotropic": 25.5, "principal_values": [-7.2, -6.5, 90.2]}, {"atom": "Ga293", "isotope": "Ga-69", "isotropic": -46.5, "principal_values": [-48.0, -46.9, -44.7]}, {"atom": "N250", "isotope": "N-14", "isotropic": 14.1, "principal_values": [5.5, 5.6, 31.4]}, {"atom": "Si190", "isotope": "Si-29", "isotropic": 25.1, "principal_values": [24.2, 24.5, 26.7]}], "localised_orbitals": [{"eV": 1.49, "spin": "down", "filling": 0.0, "share_on_the_near_atoms": 0.74, "largest_shares": {"N258": 0.52, "N250": 0.13}}], "included_correction_for_periodic_images_eV": 0.0, "near_atoms_angstrom": {"Ga293": [0.0, 0.0, 0.0], "N292": [1.13, -1.27, -0.75], "N274": [0.65, 0.93, 1.49], "N251": [-1.75, -0.67, 0.06], "N258": [0.29, 1.7, -1.18], "H172": [-1.04, -2.31, 0.0], "Si220": [2.67, -0.76, -0.32], "Si192": [-0.69, 1.89, 1.96], "N250": [2.6, 0.87, -0.89], "Si226": [-2.25, -0.85, -1.65], "H182": [1.13, -0.86, -2.65], "Si232": [1.64, 1.29, -2.22], "Si221": [-2.81, -0.25, 1.41], "Si216": [1.1, -2.94, -0.55], "Si188": [2.34, 0.93, 1.96], "N244": [-2.43, 1.54, 1.43], "N171": [-0.66, -3.11, -0.53], "Si190": [0.07, 3.27, -0.43]}}, "change of HSE06's formation energy in a cell of twice the area, eV": -0.02}, {"charge": "−1", "formation_energy_eV": {"HSE06": 4.21, "HISS": 4.6, "r²SCAN": 3.62}, "in_HSE06": {"net_spin_moment_mu_B": 0, "atoms": [{"atom": "Ga293", "bonds_angstrom": {"N292": 1.875, "N274": 1.893, "N251": 1.901, "N258": 1.974}, "bond_angles_degrees": [96.4, 106.4, 108.0, 113.6, 115.1, 117.2], "iao_charge": 0.85}], "new_bonds_angstrom": {"N251–Ga293": 1.9, "N258–Ga293": 1.97, "N274–Ga293": 1.89, "N292–Ga293": 1.87}, "largest_move_of_a_host_atom_angstrom": {"within 5 Å": 0.19, "beyond": 0.12}, "included_correction_for_periodic_images_eV": 0.13, "near_atoms_angstrom": {"Ga293": [0.02, 0.09, -0.07], "N251": [-1.72, -0.66, 0.05], "N292": [1.13, -1.27, -0.73], "N274": [0.66, 0.89, 1.52], "N258": [0.24, 1.67, -1.23], "H172": [-1.03, -2.27, -0.02], "Si192": [-0.67, 1.87, 1.95], "Si220": [2.69, -0.77, -0.32], "Si226": [-2.24, -0.82, -1.66], "Si232": [1.6, 1.29, -2.16], "H182": [1.12, -0.86, -2.66], "N250": [2.75, 0.8, -0.99], "Si221": [-2.79, -0.25, 1.39], "Si216": [1.1, -2.93, -0.54], "Si188": [2.34, 0.91, 1.95], "N171": [-0.66, -3.09, -0.53], "N244": [-2.42, 1.53, 1.44]}}, "change of HSE06's formation energy in a cell of twice the area, eV": -0.03, "higher_forms_without_the_electronic_search": {"r²SCAN": [{"eV_higher": 0.39, "net_spin_moment_mu_B": 0, "new_bonds_angstrom": {"H172–N251": 1.08, "N251–Ga293": 1.95, "N258–Ga293": 1.96, "N274–Ga293": 1.88, "N292–Ga293": 1.86}, "broken_bonds_angstrom": {"N171–H172": 1.62}}]}}], "to_add_to_HSE06's_formation_energies_eV": {"with Ga from GaN that is in equilibrium with the element N": 1.12, "with Si from amorphous Si₃N₄ that is in equilibrium with the element N": -2.1}, "charges_tried_and_not_held": {"HSE06": {"+1": "a hole lay in the stack's own filled states, wholly or in part"}, "r²SCAN": {"0": "the charge or a change of bonds went elsewhere in the stack"}}, "agreement_of_the_functionals": {"formation_energies_of_one_sign": "2 of 2"}, "run_times": ["r²SCAN relaxation in our DFT code, 8 runs (292 atoms): 60 to 1,486 s each on 16 vCPUs (AMD EPYC, Intel Xeon, Intel Xeon 6975P-C).", "search of the defect's forms with the learned potential PET-MAD, 2 runs (292 atoms): 352 to 608 s each on 16 vCPUs (AMD EPYC).", "r²SCAN single point with a search for lower states in our DFT code, 2 runs (292 atoms): 124 to 200 s each on 16 vCPUs (AMD EPYC).", "r²SCAN rough single points on the proposed forms in our DFT code, 4 runs (292 atoms): 54 to 144 s each on 16 vCPUs (AMD EPYC, Intel Xeon).", "relaxations with a learned potential, and not DFT, 2 runs (292 atoms): 9 to 13 s each on one shared H100.", "HSE06 relaxation in our DFT code, 2 runs (292 atoms): 520 to 662 s each on 16 vCPUs (AMD EPYC, Intel Xeon).", "HSE06 single point with a search for lower states in our DFT code, 4 runs (292 atoms): 599 to 1,609 s each on 32 vCPUs (AMD EPYC, Intel Xeon).", "HSE06 relaxation in our DFT code, 2 runs (292 atoms): 740 to 1,104 s each on 32 vCPUs (AMD EPYC).", "HSE06 relaxation in our DFT code, 4 runs (292 to 584 atoms): 44 to 102 s each on one H100.", "HISS single point with a search for lower states in our DFT code, 3 runs (292 atoms): 620 to 885 s each on 32 vCPUs (AMD EPYC).", "TASK single point with a search for lower states in our DFT code, 3 runs (292 atoms): 135 to 953 s each on 16 vCPUs (AMD EPYC, Intel Xeon)."]}